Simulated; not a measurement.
{"formula": "SrCaTi2O6", "space_group": "Pmc2_1", "property": "Bader charges", "method": {"name": "r²SCAN, with Bader's analysis of the density", "program": "our DFT code", "known_error": "In our tests on over 100 crystals, our DFT code's and VASP's mean charges of an element differed by 0.01 e in the median, and by about 0.3 e at most, in perchlorates, where our DFT code's match a calculation with all the electrons."}, "notes": ["A Bader charge is not an oxidation state: in a salt it's usually smaller, and in an alloy it also counts how the atoms share the space.", "Our own script averages the atoms' charges, and gives any maximum of the density on a bond between two like atoms of a non-metal or metalloid to those atoms.", "The remaining notes are on the crystal's structure and ground state.", "The gap in r²SCAN is typically 20 to 30% too narrow, by our tests."], "structure": {"cell": {"a": 7.712, "b": 5.474, "c": 5.499}, "sites": [["Sr", "2a", 0, 0.2512, 0], ["Ca", "2b", 0.5, 0.2449, 0.0496], ["Ti", "4c", 0.255, 0.2541, 0.5239], ["O", "2a", 0, 0.2049, 0.5101], ["O", "2b", 0.5, 0.3168, 0.4894], ["O", "4c", 0.2286, 0.4738, 0.2286], ["O", "4c", 0.287, 0.0289, 0.783]], "relaxed_in": "r²SCAN", "starting_structure": "a calculated one from the Alexandria database"}, "values": {"mean_charges_e": {"Sr": 1.61, "Ca": 1.62, "Ti": 2.33, "O": -1.32}, "mean_basin_volumes_Å3": {"Sr": 15.2, "Ca": 11.6, "Ti": 6.7, "O": 12.6}}, "ground_state": {"method": "r²SCAN", "program": "our DFT code", "energy_above_hull_meV_per_atom": 13, "magnetic_order": "none"}, "run_times": {"this_property": ["Our DFT code, r²SCAN single point with Bader charges (20 atoms, 200 k-points): 48 s on 4 vCPUs (AMD EPYC)."]}}